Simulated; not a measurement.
{"material": "amorphous Sb₁₇Ge₁₅Te₆₈", "family": "infrared chalcogenide glasses", "design": {"base": "Te", "second": "Ge", "second_percent": 15, "third": "Sb", "third_percent": 17, "fourth": null, "fourth_percent": 0}, "nominal_atomic_percent": {"Ge": 15.0, "Sb": 17.0, "Te": 68.0}, "method": "One cell of this glass, which learned potentials quenched from the melt and DFT then relaxed. One cell's values scatter about the glass's. The melts were cooled under a load, which was chosen to bring six trial glasses near their measured densities. So fast a quench leaves more disorder than a real glass has, and the composition may really crystallise or unmix. VASP then calculated the cells in r²SCAN+rVV10 at one k-point, without spin. A cell counts as relaxed if no force is over 0.15 eV/Å. A learned potential proposes how the ions follow a strain or a field, and directions in which it slides are pinned. That can leave one cell's modulus a fifth too high. The moduli are Voigt's averages, an upper bound. Neighbours are counted within 0.4 Å of the sum of their covalent radii but not across four-membered rings, and their means are over the atoms. The mean bond length averages each kind of bond's median. The formation energy is from the elements' crystals and molecules, whose runs had their own cutoff and k-meshes, with no correction. The electrons' responses are plain r²SCAN's. The spectrum is of independent electrons on a finer mesh, with the empty bands raised by HSE06's shift. Tauc's line is fitted where α is 100,000 to 400,000 per cm. The index is at 1550 nm, from that spectrum alone. The index leaves out the defects' absorption, below the Tauc gap or under 0.25 eV in r²SCAN. A nearly gapless cell's index can be a fifth from the others'.", "check_against_measurements": {"summary": "Against measurements on chalcogenide films and glasses, this method's mean error, and its root-mean-square error in a change, were: density 3% low and 4% (32 cases, and 1 with no value); Young's modulus 14% low and 20% (32 cases); index 7% high and 11% (18 cases); dielectric constant κ 4% high and 24% (8 cases, and 2 with no value); Tauc gap 22% low and 29% (27 cases). Over amorphous materials of all sorts, they were 1% high and 2% for 50 bond lengths, and 1% high and 13% for 53 coordination numbers. Between like materials the Tauc gap did no better than predicting no change. There were too few cases to judge dielectric constant κ. No formation energy or thermal conductivity was compared.", "properties": {"density": {"bar": "met", "least_change_taken_as_resolved": "10%"}, "Young's modulus": {"bar": "missed, with an error in a change of 20%, against a bar of 13% and 44% for predicting no change", "least_change_taken_as_resolved": "22%"}, "refractive index": {"bar": "missed, with an error in a change of 11%, against a bar of 3.5% and 22% for predicting no change", "least_change_taken_as_resolved": "13%"}, "mean bond length": {"bar": "missed, with an error in a change of 2.7% among films, against a bar of 2% and 22% for predicting no change", "least_change_taken_as_resolved": "4%"}, "mean coordination number": {"bar": "missed, with an error in a change of 13% (15% among films), against a bar of 10% and 69% for predicting no change", "least_change_taken_as_resolved": "17%"}}, "failed": {"Tauc gap, between like materials": "an error in a change of 29%, against a bar of 9% and 24% for predicting no change"}}, "atoms_in_the_cell": {"Ge": 15, "Sb": 16, "Te": 66}, "density_g_per_cm3": 5.706, "youngs_modulus_gpa": 21.804, "mean_coordination": 2.66, "mean_bond_length_angstrom": 2.803, "formation_energy_ev_per_atom": 0.036, "refractive_index": 4.966, "tauc_gap_ev": 0.571, "bulk_modulus_gpa": 17.841, "shear_modulus_gpa": 8.41, "hse06_gap_between_levels_at_gamma_ev": 0.662, "failures": ["It gave no response to a field. Its ε∞ was very uneven or far too large, as a level in the gap can make it, and is left out."], "structure_from_the_learned_potential": {"cubic_cell_side_angstrom": 14.862, "positions_angstrom": {"Ge": [[7.284, 5.001, 0.106], [12.938, 8.138, 0.773], [10.777, 2.349, 6.108], [6.596, 13.426, 10.046], [6.929, 12.159, 2.896], [0.062, 7.653, 9.814], [11.565, 14.176, 12.243], [7.938, 9.842, 10.909], [13.234, 7.252, 6.471], [1.581, 14.197, 2.589], [1.019, 2.591, 0.729], [12.164, 8.257, 4.414], [14.298, 14.612, 5.88], [7.238, 1.264, 1.619], [0.205, 13.83, 12.318]], "Sb": [[8.159, 1.586, 12.222], [13.635, 3.522, 12.293], [9.143, 11.336, 1.569], [0.501, 5.796, 3.204], [1.483, 11.543, 9.398], [9.303, 9.168, 7.669], [5.923, 12.22, 13.709], [12.202, 9.995, 12.006], [13.497, 11.655, 2.881], [7.846, 3.961, 4.402], [2.242, 5.74, 7.1], [7.793, 2.897, 8.434], [13.798, 1.368, 9.23], [4.276, 4.791, 2.363], [2.367, 11.621, 5.135], [8.657, 8.921, 3.923]], "Te": [[5.094, 10.296, 2.791], [9.686, 2.767, 2.341], [8.361, 1.353, 5.779], [7.443, 12.668, 5.456], [14.569, 12.004, 6.147], [4.114, 7.801, 0.045], [13.813, 4.317, 9.407], [8.977, 9.325, 13.235], [0.71, 8.367, 7.176], [10.182, 5.856, 11.991], [9.88, 4.658, 14.561], [0.77, 1.596, 11.569], [5.508, 2.544, 3.663], [10.875, 10.51, 4.94], [3.794, 11.396, 7.735], [4.491, 14.356, 8.402], [6.411, 5.249, 6.744], [14.106, 4.846, 5.863], [6.912, 6.166, 2.423], [13.352, 13.219, 10.304], [4.49, 6.401, 10.284], [13.277, 14.226, 14.346], [1.083, 1.122, 7.31], [12.407, 10.808, 0.334], [13.2, 5.06, 1.321], [9.196, 12.357, 13.701], [1.891, 9.269, 11.085], [11.793, 3.615, 4.009], [1.327, 11.687, 1.971], [4.244, 3.431, 6.982], [7.634, 4.186, 11.165], [14.055, 0.196, 3.309], [12.927, 9.927, 9.23], [3.032, 11.973, 13.735], [9.326, 11.559, 9.597], [0.007, 10.314, 13.067], [6.592, 9.728, 0.386], [11.726, 7.43, 8.667], [13.294, 2.257, 0.335], [4.681, 2.199, 9.494], [11.455, 1.926, 11.469], [9.216, 6.826, 5.762], [8.763, 0.404, 9.641], [5.528, 10.707, 11.235], [10.244, 13.814, 2.515], [1.424, 6.583, 0.242], [1.992, 4.225, 13.803], [5.656, 0.17, 12.127], [6.018, 2.736, 14.602], [2.955, 13.288, 11.181], [14.483, 8.952, 3.364], [10.444, 3.976, 8.126], [1.758, 5.293, 10.057], [4.146, 7.718, 7.894], [1.663, 3.198, 3.185], [3.329, 6.643, 4.327], [12.612, 7.297, 12.809], [3.196, 14.26, 4.649], [9.548, 0.188, 0.093], [10.766, 7.301, 2.361], [7.76, 7.671, 9.493], [2.318, 0.416, 0.308], [6.862, 10.07, 6.165], [5.766, 6.349, 13.222], [5.619, 13.958, 1.53], [11.893, 0.06, 6.924]]}}, "structure_relaxed_by_dft": {"cubic_cell_side_angstrom": 14.94, "positions_angstrom": {"Ge": [[7.287, 5.096, 0.058], [13.122, 8.192, 0.964], [10.817, 2.235, 6.137], [6.689, 13.6, 10.117], [6.774, 12.082, 2.897], [0.14, 7.682, 9.916], [11.747, 14.247, 12.197], [7.899, 10.022, 10.918], [13.288, 7.267, 6.595], [1.484, 14.204, 2.573], [1.052, 2.501, 0.796], [12.168, 8.289, 4.589], [14.335, 14.637, 5.881], [7.488, 1.095, 1.845], [0.327, 14.171, 11.993]], "Sb": [[8.207, 1.683, 12.49], [13.798, 3.647, 12.357], [9.002, 11.28, 1.594], [0.378, 5.745, 3.215], [1.599, 11.592, 9.384], [9.31, 9.246, 7.725], [5.898, 12.352, 13.893], [12.184, 10.157, 12.057], [13.396, 11.666, 2.928], [7.843, 4.018, 4.382], [2.302, 5.543, 7.214], [7.992, 2.893, 8.596], [13.787, 1.557, 9.148], [4.228, 4.82, 2.414], [2.359, 11.566, 5.121], [8.676, 8.879, 3.975]], "Te": [[5.044, 10.123, 2.845], [9.763, 2.982, 2.166], [8.377, 1.387, 5.799], [7.355, 12.685, 5.425], [14.663, 12.039, 6.263], [3.869, 7.777, 14.744], [14.125, 4.507, 9.577], [8.849, 9.403, 13.248], [0.81, 8.275, 7.243], [10.515, 5.948, 12.008], [9.934, 5.024, 14.65], [0.84, 1.794, 11.313], [5.492, 2.567, 3.684], [10.845, 10.546, 5.049], [3.875, 11.507, 7.715], [4.512, 14.483, 8.566], [6.565, 5.244, 6.783], [14.048, 4.837, 5.904], [6.816, 6.269, 2.378], [13.52, 13.457, 10.13], [4.436, 7.39, 10.199], [13.707, 14.099, 14.095], [1.007, 1.193, 7.234], [12.186, 10.663, 0.534], [13.24, 4.842, 1.208], [9.21, 12.492, 13.872], [1.897, 9.402, 11.248], [11.8, 3.518, 4.069], [1.17, 11.709, 1.961], [4.418, 3.367, 7.089], [7.791, 4.212, 11.297], [14.086, 0.237, 3.311], [12.948, 9.92, 9.275], [3.026, 11.994, 13.935], [9.337, 11.67, 9.526], [14.847, 10.439, 13.067], [6.467, 9.755, 0.317], [11.694, 7.454, 8.74], [13.432, 2.152, 0.318], [4.868, 2.206, 9.652], [11.636, 2.014, 11.564], [9.248, 6.802, 5.874], [8.983, 0.45, 9.828], [5.496, 11.051, 11.131], [10.254, 13.721, 2.664], [1.262, 6.421, 0.064], [2.347, 4.05, 14.111], [5.724, 0.232, 12.222], [6.309, 2.646, 14.824], [2.949, 13.33, 11.4], [14.472, 9.065, 3.526], [10.695, 3.866, 8.18], [2.106, 5.61, 10.198], [4.073, 7.774, 7.491], [1.644, 3.208, 3.24], [3.181, 6.702, 4.291], [12.73, 7.492, 12.858], [3.123, 14.22, 4.633], [9.783, 0.101, 0.227], [10.976, 7.202, 2.497], [7.777, 7.767, 9.604], [2.42, 0.368, 0.377], [6.88, 10.045, 6.113], [5.548, 6.179, 13.219], [5.552, 13.954, 1.533], [11.9, 14.822, 6.863]]}}, "run_times": ["melt and quench on a learned NEP in LAMMPS, and an anneal on PET-MAD-S 1.6, 6 runs (97 to 103 atoms): 1,008 to 1,525 s each on 4 vCPUs (AMD EPYC).", "r²SCAN+rVV10 relaxation in VASP, 5 runs (97 to 103 atoms): 887 to 2,025 s each on 16 vCPUs (AMD EPYC, Intel Xeon).", "r²SCAN response to a field in VASP (97 atoms): 4,030 s on 16 vCPUs (AMD EPYC).", "r²SCAN+rVV10 force constants in VASP (97 atoms): 568 s on 16 vCPUs (AMD EPYC).", "r²SCAN+rVV10 elastic constants in VASP, 5 runs (97 to 103 atoms): 1,242 to 1,749 s each on 16 vCPUs (AMD EPYC).", "HSE06 levels in VASP, 3 runs (97 to 103 atoms): 169 to 275 s each on 16 vCPUs (AMD EPYC).", "r²SCAN optical spectrum in VASP, 3 runs (97 to 103 atoms): 714 to 906 s each on 16 vCPUs (AMD EPYC).", "r²SCAN response to a field in VASP, with no result, 2 runs: 132 to 10,755 s each on 16 vCPUs (AMD EPYC)."]}